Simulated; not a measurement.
{"formula": "YCu6In6", "space_group": "Immm", "property": "plasma frequency and Fermi velocity", "method": {"name": "r²SCAN", "program": "The DFT code and BoltzTraP2 26.3.1", "known_error": "In our tests on 28 metals, its plasma frequencies missed the measured ones by 13% in the median and were mostly too high, most of all in the magnets Fe and FeSn, at 1.7 and 2.6 times the measured."}, "notes": ["BoltzTraP2 interpolated the bands from 390 irreducible k-points. The sums over the Fermi surface are at 300 K, without spin–orbit coupling. The plasma frequency is Drude's, unscreened. All electrons are taken to have one mean free path λ, which isn't calculated. Correlations that make electrons heavier are left out."], "values": {"plasma_frequency_eV": 5.19, "rms_fermi_velocity_1e5_m_per_s": 9.03, "resistivity_times_mean_free_path_1e-16_ohm_m2": 17.1, "lowest_plasma_frequency_eV": 4.8, "highest_plasma_frequency_eV": 5.82, "resistivity_times_mean_free_path_along_best_axis_1e-16_ohm_m2": 13.4, "resistivity_times_mean_free_path_along_worst_axis_1e-16_ohm_m2": 20.3}, "structure": {"cell": {"a": 5.418, "b": 9.098, "c": 9.188}, "sites": [["Y", "2a", 0, 0, 0], ["Cu", "4h", 0, 0.2627, 0.5], ["Cu", "8k", 0.25, 0.25, 0.25], ["In", "4g", 0, 0.3378, 0], ["In", "4i", 0, 0, 0.342], ["In", "4j", 0.5, 0, 0.182]], "relaxed_in": "r²SCAN", "starting_structure": "a calculated one from the Materials Project"}, "ground_state": {"method": "r²SCAN", "program": "dft", "energy_above_hull_meV_per_atom": 0, "magnetic_order": "none"}, "notes_on_the_results": {"notes": ["The plasma frequency is 5.82 eV along a, 4.89 along c and 4.80 along b, with a root mean square of 5.19. On their own k-mesh, these sums have 0.22 states per eV and atom at the Fermi level.", "The resistivity times λ is 13.4 × 10⁻¹⁶ Ω m² along a, 19.5 along c and 20.3 along b, with a harmonic mean of 17.1."]}, "run_times": {"this_property": ["r²SCAN single point with band energies, 3 runs (13 atoms, 180 k-points): from 12 s (bands at 59 k-points) to 53 s (bands at 320 k-points) on 16 vCPUs, summing to 78 s.", "r²SCAN single point with band energies (13 atoms, 180 k-points, bands at 390 k-points): 4 s on one H100 GPU.", "r²SCAN single point with band energies (13 atoms, 180 k-points, bands at 320 k-points): 73 s on 4 vCPUs (Intel Xeon 6975P-C).", "BoltzTraP2, band interpolation and Boltzmann transport, 3 runs (13 atoms, 6 bands): from 8 s (59 irreducible k-points) to 11 s (390 irreducible k-points) on 4 vCPUs (AMD EPYC), summing to 29 s.", "Together these used 28 vCPU-minutes and 4 s of an H100."]}}